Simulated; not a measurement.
{"formula": "Ba3SrN2F2", "space_group": "Cm", "property": "phonon spectrum", "method": {"name": "harmonic phonons by finite displacements in r²SCAN", "program": "The DFT code for the forces and phonopy 4.13 for the dynamical matrices, with our own scripts for the force constants, their interpolation and the sums", "known_error": "In our tests of r²SCAN on insulators without moments, the highest optical frequency at Γ, without any longitudinal shift, was typically 1.3% from the measured one (91 crystals) and the entropy at 298 K 1.2% (62), with nine in ten within about 6 and 4%, but one soft polar mode was 30% too low. Those tests had phonopy's usual interpolation, and not this one, which hasn't been tested against measurement. It's least sure for the softest sound waves, which it can make too stiff or too soft, and so for the displacements, above all in layers, chains or molecules."}, "notes": ["The force constants are from frozen waves at 6 distinct wavevectors, on a superlattice that is at least 7 Å across.", "The LO–TO splitting is from Born charges and ε∞ found by perturbation theory with r²SCAN.", "The optical frequencies at Γ are without the shift of the longitudinal modes.", "On a superlattice under 10 Å across the displacements may be off by 5% or more, since it has few of the long waves on which they rest.", "The sums over the modes are given whether or not the crystal survives to each temperature, and leave out anharmonicity and thermal expansion.", "An instability between the calculated wavevectors could be missed, as could a weak one to a uniform strain.", "The Debye temperature is that of a Debye spectrum with the same mean frequency, and can lie far from the usual one, which rests on the sound waves.", "Wavevectors q are in the reciprocal axes of the conventional cell.", "The remaining notes are on the crystal's structure and ground state.", "The gap in r²SCAN is typically 20 to 30% too narrow, by our tests."], "structure": {"cell": {"a": 13.252, "b": 3.918, "c": 6.832, "beta": 99.78}, "sites": [["Ba", "2a", 0, 0, 0], ["Ba", "2a", 0.2276, 0, 0.7363], ["Ba", "2a", 0.4973, 0, 0.4917], ["Sr", "2a", 0.7211, 0, 0.2358], ["N", "2a", 0.1115, 0, 0.3585], ["N", "2a", 0.6103, 0, 0.8665], ["F", "2a", 0.3428, 0, 0.1334], ["F", "2a", 0.8486, 0, 0.5698]], "relaxed_in": "r²SCAN", "starting_structure": "a calculated one, made by putting other elements into a structure from the Materials Project or the Crystallography Open Database and relaxing it with the learned potential PET-OMat"}, "values": {"has_imaginary_modes": false, "highest_frequency_cm-1": 452, "optical_frequencies_at_gamma_cm-1": [62, 68, 71, 76, 92, 100, 101, 104, 130, 143, 143, 150, 169, 173, 179, 191, 204, 206, 226, 390, 408], "highest_longitudinal_frequency_at_gamma_cm-1": 451, "frequencies_at_zone_boundary_cm-1": {"q = (1, 0, 0)": [25, 29, 58, 67, 67, 68, 82, 87, 94, 102, 129, 135, 136, 142, 147, 160, 173, 185, 190, 204, 223, 264, 403, 452], "q = (1, 0, 1/2)": [45, 46, 49, 57, 71, 77, 86, 91, 105, 114, 120, 126, 138, 144, 144, 151, 163, 169, 191, 195, 314, 350, 390, 406], "q = (0, 0, 1/2)": [46, 46, 48, 50, 71, 85, 87, 91, 102, 105, 120, 136, 139, 140, 147, 161, 164, 176, 191, 201, 320, 343, 394, 415], "q = (1/2, 1/2, 1/2)": [56, 69, 72, 80, 83, 89, 95, 103, 112, 126, 134, 139, 141, 146, 155, 164, 171, 184, 189, 201, 209, 248, 391, 406], "q = (1/2, 1/2, 0)": [66, 72, 76, 82, 84, 97, 106, 118, 120, 127, 129, 133, 145, 146, 150, 153, 166, 170, 193, 238, 275, 294, 365, 369]}, "dispersion_cm-1": {"(ζ, 0, 0)": {"ζ = 0": [0, 0, 0, 62, 68, 71, 76, 92, 101, 102, 104, 134, 143, 149, 169, 169, 175, 191, 204, 205, 225, 258, 392, 451], "ζ = 1/4*": [9, 13, 24, 62, 68, 70, 79, 92, 98, 101, 107, 134, 142, 150, 165, 169, 172, 192, 203, 203, 225, 259, 393, 451], "ζ = 1/2*": [17, 22, 46, 60, 68, 70, 87, 88, 92, 102, 117, 135, 140, 149, 158, 161, 173, 193, 198, 201, 224, 261, 398, 451], "ζ = 3/4*": [22, 27, 59, 62, 67, 69, 83, 88, 92, 103, 127, 134, 140, 141, 150, 159, 173, 188, 192, 203, 223, 263, 402, 452], "ζ = 1": [25, 29, 58, 67, 67, 68, 82, 87, 94, 102, 129, 135, 136, 142, 147, 160, 173, 185, 190, 204, 223, 264, 403, 452]}, "(0, ζ, 0)": {"ζ = 0": [0, 0, 0, 62, 68, 71, 92, 92, 100, 104, 123, 130, 143, 150, 169, 169, 173, 179, 192, 206, 226, 390, 408, 411], "ζ = 1/4*": [42, 47, 73, 77, 85, 87, 95, 100, 110, 124, 127, 131, 140, 150, 156, 162, 170, 175, 199, 221, 274, 340, 349, 410], "ζ = 1/2*": [66, 68, 78, 82, 85, 98, 107, 118, 121, 122, 132, 133, 145, 146, 151, 153, 165, 170, 193, 238, 275, 294, 361, 372], "ζ = 3/4*": [46, 54, 66, 78, 83, 85, 91, 105, 117, 125, 129, 134, 139, 148, 153, 159, 171, 177, 199, 216, 272, 345, 364, 369], "ζ = 1": [25, 29, 58, 67, 67, 68, 82, 87, 94, 102, 129, 135, 136, 142, 147, 160, 173, 185, 190, 204, 223, 264, 403, 452]}, "(0, 0, ζ)": {"ζ = 0": [0, 0, 0, 62, 69, 71, 76, 97, 101, 101, 128, 136, 143, 146, 164, 170, 178, 179, 191, 204, 224, 389, 397, 425], "ζ = 1/8*": [12, 15, 26, 62, 71, 72, 77, 86, 101, 108, 128, 136, 142, 144, 161, 167, 174, 182, 191, 204, 236, 388, 395, 423], "ζ = 1/4*": [24, 28, 50, 59, 70, 73, 81, 81, 102, 110, 128, 137, 141, 141, 153, 163, 170, 180, 191, 202, 263, 381, 393, 419], "ζ = 3/8*": [36, 39, 55, 59, 71, 73, 84, 91, 104, 105, 125, 136, 140, 140, 148, 161, 167, 178, 191, 201, 296, 362, 394, 416], "ζ = 1/2": [46, 46, 48, 50, 71, 85, 87, 91, 102, 105, 120, 136, 139, 140, 147, 161, 164, 176, 191, 201, 320, 343, 394, 415]}}, "density_of_states": {"bin_width_cm-1": 25, "percent_of_modes": [0, 4, 13, 14, 11, 17, 14, 7, 4, 2, 2, 2, 1, 1, 2, 4, 2, 0, 0]}, "mean_frequency_cm-1": 158, "mean_frequency_by_element_cm-1": {"Ba": 93, "Sr": 125, "N": 276, "F": 154}, "debye_temperature_of_the_mean_frequency_K": 303, "widest_gap_cm-1": 0, "zero_point_energy_meV_per_atom": 29.4, "vibrational_free_energy_meV_per_atom": {"50 K": 29, "100 K": 24, "200 K": 2, "298 K": -31, "600 K": -175, "1000 K": -425}, "vibrational_entropy_J_per_K_mol_atoms": {"50 K": 4.9, "100 K": 13.9, "200 K": 27.5, "298 K": 36.6, "600 K": 53.4, "1000 K": 66.1}, "isochoric_heat_capacity_J_per_K_mol_atoms": {"50 K": 9.0, "100 K": 16.8, "200 K": 21.9, "298 K": 23.4, "600 K": 24.5, "1000 K": 24.8}, "isochoric_specific_heat_at_298_K_J_per_g_K": 0.332, "mean_on_site_force_constant_N_per_m": {"Ba": 85, "Sr": 93, "N": 70, "F": 29}, "rms_displacement_along_one_axis_at_298_K_Å": {"Ba": 0.104, "Sr": 0.098, "N": 0.118, "F": 0.146}, "rms_displacement_along_one_axis_at_0_K_Å": {"Ba": 0.04, "Sr": 0.043, "N": 0.072, "F": 0.079}, "rms_displacement_by_axis_at_298_K_Å": {"Ba": {"a": 0.1, "b": 0.104, "c": 0.109}, "Sr": {"a": 0.096, "b": 0.1, "c": 0.097}, "N": {"a": 0.128, "b": 0.111, "c": 0.115}, "F": {"a": 0.133, "b": 0.155, "c": 0.15}}}, "ground_state": {"method": "r²SCAN", "program": "dft", "energy_above_hull_meV_per_atom": 3, "magnetic_order": "none"}, "notes_on_the_results": {"notes": ["For the interpolation, each force constant, apart from the dipoles' part, which is summed by Ewald's method, is shared among its pair's periodic images, with weights that fall as the seventh power of their distance, and the shares are then adjusted to meet Born and Huang's conditions of rotational invariance and zero stress. That leaves the modes at the superlattice's own wavevectors as they were calculated.", "The zone's boundary is listed only where a wave doubles the cell. The softest mode there has 83% of its kinetic energy on Ba and 12% on Sr, and moves the atoms mostly along c. Ba moves furthest.", "The spectrum has no gap wider than 6 cm⁻¹.", "The dispersion's lines are in the reciprocal axes of the conventional cell, and run from Γ up to the wave that doubles the primitive cell. A point with * is interpolated, which is least sure for the lowest branches, and can make a real mode imaginary, or an imaginary one real. At ζ = 0 the longitudinal modes have their shift for that direction. On a superlattice under 10 Å across, a low mode with * can be off by half or more, as one was in our test of HfVGe."]}, "run_times": {"this_property": ["r²SCAN single point, 33 runs (8 atoms, 128 k-points): 21 to 30 s each on 4 vCPUs (AMD EPYC), summing to 13 min.", "r²SCAN single point, 98 runs (16 atoms, 64 k-points): 9 to 15 s each on 16 vCPUs (AMD EPYC), summing to 19 min.", "r²SCAN DFPT permittivity and Born charges with their ground state (8 atoms, 128 k-points, further k-points of its own for the field's response): 20 s on 16 vCPUs (AMD EPYC).", "phonopy, phonon spectrum and thermal properties from given force constants (8 atoms): 4 s on 4 vCPUs (AMD EPYC).", "phonopy, phonon spectrum and thermal properties from given force constants (8 atoms): 12 s on 1 vCPU (Intel Xeon).", "phonopy, phonon density of states from given force constants (8 atoms): 5 s on 1 vCPU (Intel Xeon).", "phonopy, phonon dispersion from given force constants (8 atoms): 1 s on 1 vCPU (Intel Xeon).", "Together these used 6.0 vCPU-hours."]}}